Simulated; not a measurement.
{"formula": "Bi3TeSe2", "space_group": "P-3m1", "property": "electric field gradients and quadrupole couplings", "method": {"name": "r²SCAN+rVV10", "program": "dft", "known_error": "In our tests on 74 crystals, 83 quadrupole couplings of various elements lay typically 10% from the measured ones, and within 25% four times in five, though small ones can be far off."}, "notes": ["Spin–orbit coupling is left out, which can move the gradients at and beside Bi and Te. In our tests it moved some heavy elements' by next to nothing, and Bi's in Bi₂Se₃ by over half.", "The remaining notes are on the crystal's structure and ground state.", "The ground state's two gaps alone don't show whether spin–orbit coupling has inverted the bands."], "caution": "Some of these results are doubtful; see the notes after them.", "values": {"sites": null}, "structure": {"cell": {"a": 4.292, "c": 23.739}, "sites": [["Bi", "2c", 0, 0, 0.1176], ["Bi", "2d", "1/3", "2/3", 0.2934], ["Bi", "2d", "1/3", "2/3", 0.536], ["Te", "2d", "1/3", "2/3", 0.7939], ["Se", "2c", 0, 0, 0.3565], ["Se", "2d", "1/3", "2/3", 0.056]], "relaxed_in": "r²SCAN+rVV10", "starting_structure": "a calculated one from the Open Quantum Materials Database"}, "ground_state": {"method": "r²SCAN+rVV10", "program": "dft", "energy_above_hull_meV_per_atom": 34, "magnetic_order": "none"}, "notes_on_the_results": {"notes": ["The gradients are for atoms at rest. Vzz is the tensor's principal value of largest size, in 10²¹ V/m², and η its asymmetry. C_Q is the size of eQVzz/h, for ²⁰⁹Bi, which has spin 9/2 and Q = −422 mb (arXiv:2503.19488). A site's number counts its element's sites in the structure's order. None is given as a value, since a gradient at Bi didn't settle.", "The gradient at Bi1 didn't settle, since its Vzz of about +0.27 changes by 0.10 on a coarser mesh of k-points.", "At Bi2, Vzz = +1.54 along c and η = 0, so ²⁰⁹Bi has C_Q = 15.7 MHz and its highest NQR line at 2.62 MHz. A coarser mesh of k-points changes it by 15%.", "At Bi3, Vzz = +4.78 along c and η = 0, so ²⁰⁹Bi has C_Q = 48.8 MHz and its highest NQR line at 8.13 MHz.", "By Löwdin's projections, Bi2's p orbital along the axis of Vzz holds 0.82 electrons, and the two across it 0.82 each on average; Bi3's p orbital along the axis of Vzz holds 1.04 electrons, and the two across it 1.01 each on average. These counts move charge from anions to cations, so they compare only between sites with like neighbours, and to about 0.03 electron. In our tests an imbalance of under 0.2 electron followed the gradient poorly.", "Vzz at other sites: Te +13.2, Se1 −4.35, Se2 −7.86.", "At another element's site that isn't called unsure, a coarser mesh of k-points may change the gradient by up to a quarter, or by 0.04 × 10²¹ V/m² where it is small.", "The remaining notes are on the crystal's structure and ground state.", "Another structure of this formula, one from OQMD in space group P-3m1 too but with its atoms arranged differently, lies 31 meV per atom below the crystal.", "The ground state's bands, in r²SCAN+rVV10, touch or overlap only slightly, and that functional can close a real gap."]}, "run_times": {"this_property": ["r²SCAN+rVV10 single point with electric field gradients, 2 runs (12 atoms, 800 eV cutoff): 29 s (288 k-points) and 43 s (576 k-points) on 16 vCPUs (AMD EPYC).", "r²SCAN+rVV10 single point (12 atoms, 288 k-points): 15 s on 16 vCPUs (AMD EPYC).", "Together these used 23 vCPU-minutes."]}}